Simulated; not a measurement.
{"reaction": "SiH(OMe)3 → SiH(OMe)2 + OMe", "what": "Loss of OMe from trimethoxysilane as a radical, in the gas", "ligands": {"OMe": "methoxo"}, "about": "Each species is calculated as one uncharged molecule in vacuum, in its lowest form found, whatever its form in a real solid, liquid or vapour. Molecules are chosen to fill series, and some have never been made.", "series": ["Loss of OMe from MH(OMe)3 as a radical, in the gas", "Loss of X from SiHX3 as a radical, in the gas", "Loss of OMe from Si(OMe)3Z as a radical, in the gas", "Loss of OMe from Si(OMe)ₙH₄₋ₙ as a radical, in the gas"], "method": {"program": "Our DFT code, in Gaussian basis sets, with all electrons and scalar relativity (X2C).", "structures": "Shapes, conformers and spins were searched with the learned potential OrbMol-v2. The lowest few of each spin were then relaxed in PBE0-D3(BJ), which also gave the harmonic vibrations. That used x2c-TZVPPall on C and H, and the energies' basis on other atoms.", "energies": "Single points on those structures, each with a search for lower electronic states, in x2c-TZVPPall (quadruple zeta from K on) with added diffuse functions, and with no counterpoise correction. Open shells are unrestricted, and so is a singlet where that lowers it. Each species has the spin that is lowest in ωB97M-V, which is the main method. ωB97M(2) is a double hybrid.", "CCSD(T)": "On restricted Hartree–Fock orbitals, in x2c-TZVPPall, plus MP2's change on going to x2c-QZVPPall with added diffuse functions. Hf to Hg instead have cc-pwCVTZ-PP and cc-pwCVQZ-PP, with core potentials. The valence is correlated, with any shells just under it, and the rest is frozen. It isn't extrapolated to a complete basis.", "ωB97M-V in PySCF": "A repeat in a second code, PySCF, on the same structures, in def2-TZVPPD, which has core potentials beyond Kr and otherwise no relativity.", "thermal_terms": "An ideal gas at 1 bar, of rigid rotors with PBE0-D3(BJ)'s unscaled harmonic vibrations. The entropy of modes under about 100 cm⁻¹ is damped by Grimme's formula. Only one conformer counts, so entropies and free energies of floppy molecules are rough. All the methods share these terms, and the spin–orbit shift.", "charges_and_bond_orders": "Intrinsic charges and spin populations come from our DFT code's own form of intrinsic atomic orbitals, and bond orders are Wiberg–Mayer indices in similar orbitals.", "spin_orbit_coupling": "Only degenerate radicals' first-order lowering is counted, from their PBE0 orbitals, or for a free atom from our DFT code's built-in PBE atom."}, "check_against_measurements": "This reaction counts as unchecked, as the check had too few cases like it. On 36 measured main-group bond enthalpies (nearly all to H, halogens or alkyls, and none of them to Ga or In), ωB97M-V is off by a mean of 10 kJ/mol (3.1%), and passes the marks that were set beforehand.", "check_of_the_search": "Of 139 random reactions that were searched again, with 2.5 times the effort and other random starts, 0 of 263 species and 2 of 32 saddles came out over 4 kJ/mol lower. The largest fall in a barrier was 41 kJ/mol (13%). The reaction enthalpies moved by a mean of 0.1 kJ/mol (0.04%). That leaves out 1 whose repeat hadn't ended.", "products_less_reactants": {"enthalpy_at_298_K_kJ_per_mol": {"ωB97M-V": 507.7, "PBE0-D3(BJ)": 475.9, "r²SCAN-D4": 471.5, "ωB97M(2)": 510.3, "CCSD(T)": 514.8, "ωB97M-V in PySCF": 508.2}, "agreement": "The 6 values agree on its sign. They span 43 kJ/mol, or 9% of ωB97M-V's.", "its_parts_kJ_per_mol": {"ωB97M-V electronic energy": 526.8, "spin–orbit shift": -0.8, "PBE0-D3(BJ) zero-point energy": -21.5, "heating to 298 K": 3.1}, "PBE0-D3(BJ)_entropy_at_298_K_J_per_mol_K": 177, "ωB97M-V_Gibbs_energy_at_1_bar_kJ_per_mol": {"298 K": 455, "500 K": 417, "700 K": 380}, "D3(BJ)_dispersion's_part_of_PBE0's_value_kJ_per_mol": 8.0}, "the_broken_bond_in_PBE0-D3(BJ)": {"ligand": "OMe", "distances_Å": {"Si–O": 1.636}, "bond_order": 0.75, "relaxed_force_constant_N_per_m": 469, "ligand's_intrinsic_charge_e": -0.47, "ligand's_Bader_charge_e": -0.82, "electronic_energy_to_part_the_unrelaxed_fragments_kJ_per_mol": 502, "their_relaxation_afterwards_kJ_per_mol": {"the rest": -2, "the ligand": -6}}, "ceilings_on_the_rate": {"method": "A rough ceiling, as no path was searched: the equilibrium constant, times the rate at which the two products would rejoin if every collision of hard spheres 5 Å across did so, and at most kT/h. A barrier to rejoining, a change of spin or the need to line up makes the real rate lower, perhaps by powers of ten. It's the forward rate alone, in the high-pressure limit, so a small molecule at a reactor's pressure can be far slower, and a surface far faster. The rates aren't checked against measurements, and an error of 10 kJ/mol changes one 8-fold at 300 °C. The methods share their entropies, whose error can be tenfold too, and isn't in the spread.", "200 °C": {"log10_of_the_rate_per_s": {"ωB97M-V": -36.7, "PBE0-D3(BJ)": -33.2, "r²SCAN-D4": -32.7, "ωB97M(2)": -37.0, "CCSD(T)": -37.5}, "spread_across_methods_in_powers_of_ten": 4.8, "in_ωB97M-V": {"set_by": "the products' parting", "ΔH_kJ_per_mol": 507, "log10_of_the_prefactor_of_exp(−ΔH/RT)_per_s": 19.3}}, "300 °C": {"log10_of_the_rate_per_s": {"ωB97M-V": -26.9, "PBE0-D3(BJ)": -24.0, "r²SCAN-D4": -23.6, "ωB97M(2)": -27.2, "CCSD(T)": -27.6}, "spread_across_methods_in_powers_of_ten": 4.0, "in_ωB97M-V": {"set_by": "the products' parting", "ΔH_kJ_per_mol": 507, "log10_of_the_prefactor_of_exp(−ΔH/RT)_per_s": 19.2}}, "400 °C": {"log10_of_the_rate_per_s": {"ωB97M-V": -20.1, "PBE0-D3(BJ)": -17.6, "r²SCAN-D4": -17.2, "ωB97M(2)": -20.3, "CCSD(T)": -20.6}, "spread_across_methods_in_powers_of_ten": 3.4, "in_ωB97M-V": {"set_by": "the products' parting", "ΔH_kJ_per_mol": 506, "log10_of_the_prefactor_of_exp(−ΔH/RT)_per_s": 19.2}}}, "species": [{"species": "SiH(OMe)3", "name": "trimethoxysilane", "formula": "C3H10O3Si", "spin": "singlet", "starts_relaxed": {"by the learned potential": 32, "by DFT, until clearly higher": 3}, "in_PBE0-D3(BJ)": {"bonds_to_the_centre": [{"ligand": "H", "count": 1, "distances_Å": {"Si–H": 1.477}, "bond_order": 0.85, "relaxed_force_constant_N_per_m": 290, "ligand's_intrinsic_charge_e": -0.2}, {"ligand": "OMe", "count": 2, "distances_Å": {"Si–O": 1.624}, "bond_order": 0.8, "relaxed_force_constant_N_per_m": 497, "ligand's_intrinsic_charge_e": -0.45}, {"ligand": "OMe", "count": 1, "distances_Å": {"Si–O": 1.636}, "bond_order": 0.75, "relaxed_force_constant_N_per_m": 469, "ligand's_intrinsic_charge_e": -0.47}], "angles_degrees": {"H–Si–O": [106, 110, 114], "O–Si–O": [106, 108, 113]}, "centre's_charge_e": {"intrinsic": 1.57, "Bader": 3.15}, "dipole_moment_D": 1.27, "highest_filled_level_eV": -8.22, "orbital_gap_eV": 8.08, "zero_point_energy_kJ_per_mol": 360.3, "entropy_at_298_K_J_per_mol_K": 430, "strongest_harmonic_infrared_bands_[cm⁻¹,km/mol]": [[875, 225], [897, 215], [1148, 541], [1218, 302], [3023, 134]], "atoms_Å": "Si 0.000 0.000 0.000; H 0.276 -0.875 -1.157; C 1.457 1.952 1.131; O 1.268 1.010 0.096; H 0.607 2.637 1.208; H 2.352 2.531 0.902; H 1.593 1.454 2.094; C -1.751 1.474 -1.395; O -1.428 0.768 -0.219; H -1.520 0.891 -2.294; H -1.207 2.421 -1.449; H -2.820 1.685 -1.387; C -1.235 -1.589 1.790; O -0.129 -0.802 1.408; H -1.082 -1.913 2.819; H -1.325 -2.478 1.158; H -2.165 -1.020 1.731"}}, {"species": "SiH(OMe)2", "name": "hydridodimethoxosilicon", "formula": "C2H7O2Si", "spin": "doublet", "⟨S²⟩_in_ωB97M-V": 0.752, "starts_relaxed": {"by the learned potential": 32, "by DFT, until clearly higher": 3}, "in_PBE0-D3(BJ)": {"bonds_to_the_centre": [{"ligand": "H", "count": 1, "distances_Å": {"Si–H": 1.498}, "bond_order": 0.9, "relaxed_force_constant_N_per_m": 254, "ligand's_intrinsic_charge_e": -0.15}, {"ligand": "OMe", "count": 1, "distances_Å": {"Si–O": 1.646}, "bond_order": 0.82, "relaxed_force_constant_N_per_m": 440, "ligand's_intrinsic_charge_e": -0.45}, {"ligand": "OMe", "count": 1, "distances_Å": {"Si–O": 1.633}, "bond_order": 0.87, "relaxed_force_constant_N_per_m": 473, "ligand's_intrinsic_charge_e": -0.43}], "angles_degrees": {"H–Si–O": [105, 111], "O–Si–O": [108]}, "centre's_charge_e": {"intrinsic": 1.03, "Bader": 2.28}, "centre's_intrinsic_spin_population": 0.76, "dipole_moment_D": 1.32, "highest_filled_level_eV": -5.58, "orbital_gap_eV": 3.73, "zero_point_energy_kJ_per_mol": 243.3, "entropy_at_298_K_J_per_mol_K": 373, "strongest_harmonic_infrared_bands_[cm⁻¹,km/mol]": [[829, 129], [1141, 315], [1154, 118], [1211, 176], [2111, 140]], "atoms_Å": "Si 0.000 0.000 0.000; H -1.198 -0.277 -0.856; C -0.985 -0.963 2.328; O -0.430 0.099 1.585; H -0.267 -1.777 2.458; H -1.885 -1.362 1.847; H -1.260 -0.580 3.310; C 1.519 2.233 0.202; O 0.532 1.473 -0.462; H 1.640 3.171 -0.339; H 1.223 2.451 1.231; H 2.480 1.710 0.213"}}, {"species": "OMe", "name": "methoxyl radical", "formula": "CH3O", "smiles": "C[O]", "spin": "doublet", "⟨S²⟩_in_ωB97M-V": 0.754}], "run_times": ["search over shapes, conformers and spins, with the learned potential OrbMol-v2, 3 runs (5 to 17 atoms): 16 to 40 s each on 4 vCPUs (AMD EPYC).", "PBE0-D3(BJ) relaxations and vibrations, in our DFT code (17 atoms): 52 s on 8 vCPUs (AMD EPYC).", "single points in four functionals, with PBE0's charges and bond orders, in our DFT code (17 atoms): 43 s on 8 vCPUs (AMD EPYC).", "PBE0-D3(BJ) relaxations and vibrations, in our DFT code, 2 runs (5 to 12 atoms): 26 to 167 s each on 4 vCPUs (AMD EPYC).", "single points in four functionals, with PBE0's charges and bond orders, in our DFT code, 2 runs (5 to 12 atoms): 17 to 71 s each on 4 vCPUs (AMD EPYC).", "CCSD(T) in a triple-zeta basis, and MP2 in a quadruple-zeta one, in our DFT code, 2 runs (12 to 17 atoms): 101 to 108 s each on 16 vCPUs (AMD EPYC).", "CCSD(T) in a triple-zeta basis, and MP2 in a quadruple-zeta one, in our DFT code (5 atoms): 16 s on 4 vCPUs (AMD EPYC).", "PBE0-D3(BJ) single points of the two unrelaxed fragments, in our DFT code (12 atoms): 10 s on 4 vCPUs (AMD EPYC)."]}